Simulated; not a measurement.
{"formula": "Zn4B6O13", "space_group": "I-43m", "property": "point defect", "of": {"defect": "Cl on O's site", "site": ["O", "2a", 0, 0, 0]}, "method": {"name": "DD-RSH-CAM supercell at one k-point, with the atoms held where r²SCAN left them after a search in PBEsol, and corrected for its size", "program": "VASP 6.6.1, with our DFT code for the band gap and the permittivities, and pydefect 0.10.1 for the correction", "known_error": "Seventeen donors' levels were 0.19 eV from measured ones on average, but the six deeper than 0.1 eV were 0.4 off and the worst 1.7."}, "notes": ["Charges from +1 to −1 were calculated, in a supercell of 92 atoms whose images lie 10.6 Å apart. There, at one mean-value k-point, away from Γ, VASP relaxed twelve defect structures with PBEsol, and then, with r²SCAN, the best at each charge that the defect held. A relaxation stops, often at its first step in the second functional, once it is predicted to gain under 4 meV more in the first or 8 meV in the second, and that gain is counted. One that runs out of steps may have up to 50 meV left. The size correction (after Kumagai and Oba) uses a static permittivity of 7.3. Of two sites it is on the one that is lowest at a charge of +1, by 1.74 eV in PBEsol. Its other charges were started only there, and on another site its levels may differ.", "Only the nearest neighbours are listed, so longer bonds may be left out.", "In our tests on nine oxides of Zn, Cd or main-group metals, DD-RSH-CAM's gap was always wider than the measured one, by 0.7 eV on average. So this gap may be too wide, and levels may lie nearer one edge or both than is given.", "The remaining notes are on the crystal's structure and ground state.", "The gap in r²SCAN is typically 20 to 30% too narrow, by our tests."], "caution": "Some of these results are doubtful; see the notes after them.", "values": {"host_band_gap_eV": 7.58, "stable_charges": null, "transition_levels": [{"charges": "+1/-1", "above_valence_band_eV": null, "below_conduction_band_eV": null}]}, "structure": {"cell": {"a": 7.462}, "sites": [["Zn", "8c", 0.1527, 0.1527, 0.1527], ["B", "12d", 0.25, 0.5, 0], ["O", "2a", 0, 0, 0], ["O", "24g", 0.14, 0.14, 0.4151]], "relaxed_in": "r²SCAN", "starting_structure": "a measured one from the Crystallography Open Database"}, "ground_state": {"method": "r²SCAN", "program": "our DFT code", "energy_above_hull_meV_per_atom": 0, "magnetic_order": "none"}, "notes_on_the_results": {"notes": ["VASP then ran DD-RSH-CAM on two of the defect's structures and on the perfect cell, with the atoms held. Those are the states that were stable in r²SCAN or might become so, and the hybrid hasn't tested any other charge. The valence-band top is the perfect cell's highest level, moved by r²SCAN's step from its k-point to the true top, and the gap of 7.6 eV is DD-RSH-CAM's by our DFT code. DD-RSH-CAM's share of exact exchange falls from 100% at short range to 32% at long range, which is the inverse of the crystal's electronic permittivity, and is half way between at 0.3 Å.", "As the Fermi level rises through the gap, the defect's charge seems to go from +1 to −1. (+1/−1) isn't settled: at a charge of 0, the search for a trapped electron found only one that has at most a quarter of its orbital on any one atom, and whose depth this method can't give. Whatever that state's energy, the charges +1 and −1 cross 6.82 eV above the valence-band top and 0.77 eV below the conduction-band bottom, so the donor level is at least that deep. The charge of −1 may not be stable at all, since the state at a charge of 0 may lie lower.", "Counting from the valence-band top, the study from r²SCAN's energies, in HSE06's gap of 5.5 eV, has (+1/−1) unsettled at 4.98 eV.", "At a charge of +1, it has 4 Zn at 2.29 Å, where O had 4 Zn at 1.97 Å. At a charge of −1, it has 3 Zn at 2.21 Å and 3 O at 2.61 Å, where O had 4 Zn at 1.97 Å (of which 1 Zn is now 3.35 Å away), and lies 1.7 Å off the site."]}, "run_times": {"this_property": ["Our DFT code, r²SCAN DFPT permittivity and Born charges with their ground state (23 atoms, 4×4×4 k-mesh, further k-points of its own for the field's response): 8 s on 16 vCPUs (AMD EPYC).", "Our DFT code, RPA@r²SCAN dielectric matrix at one q-point with its ground state (23 atoms, 2×2×2 k-mesh, 867 empty bands, 150 eV screening cutoff): 25 s on 16 vCPUs (Intel Xeon).", "Our DFT code, DD-RSH-CAM single point (23 atoms, 3×3×3 k-mesh): 27 s on 16 vCPUs (Intel Xeon).", "Our DFT code, DD-RSH-CAM's screened stand-in single point with band energies (23 atoms, 3×3×3 k-mesh, bands at 1 k-point): 31 s on 16 vCPUs (Intel Xeon).", "Our DFT code, r²SCAN single point (23 atoms, 4×4×4 k-mesh): 10 s on 4 vCPUs (AMD EPYC).", "Our DFT code, HSE06 single point with band energies (23 atoms, 3×3×3 k-mesh, bands at 1 k-point): 18 s on 16 vCPUs (AMD EPYC).", "Our DFT code, r²SCAN single point with band energies (23 atoms, 5×5×5 k-mesh, bands at 4 k-points): 12 s on 4 vCPUs (AMD EPYC).", "Our DFT code, r²SCAN DFPT Γ-point phonons, permittivity and Born charges with their ground state (23 atoms, 4×4×4 k-mesh, further k-points of its own for the field's response): 81 s on 4 vCPUs (AMD EPYC 9R45).", "pydefect, finite-size charge corrections, 16 runs: 2 to 6 s each on 4 vCPUs (AMD EPYC), summing to 44 s.", "Its runs, timed or not, include those on the perfect crystal, and the semilocal search for the defect's structures."]}}